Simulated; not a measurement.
{"formula": "Re", "space_group": "P6_3/mmc", "property": "relaxed structure and formation energy", "method": {"name": "r²SCAN", "program": "dft", "known_error": "On elements in our tests, it missed measured volumes by 1.5% on average."}, "notes": ["A learned potential took the relaxation's first steps, and DFT finished it. No distortion of lower symmetry was looked for, except any that an order of spins or orbitals brings, so the crystal may be unstable against one.", "The values with spin–orbit coupling rest on a further run, with no atom moved. All the others leave it out.", "The hull is built from a list of measured and predicted phases of these elements, in the same method. Most of those were relaxed by a learned potential and then loosely by DFT, which in a few left the potential's cell as it was.", "In our tests the cohesive energies of 22 transition metals missed by 0.4 eV per atom on average, and a compound carries its elements' errors in proportion.", "The states at the Fermi level are averaged over about 0.1 eV.", "The formation energy is relative to hcp Re.", "The relaxed crystal is itself among the listed phases, one from the Materials Project."], "values": {"formation_energy_eV_per_atom": 0.0, "energy_above_hull_meV_per_atom": 0, "cohesive_energy_eV_per_atom": 7.54, "band_gap_eV": 0.0, "states_at_fermi_level_per_eV_per_atom": 0.71, "unenhanced_sommerfeld_coefficient_mJ_per_K2_per_mol_of_atoms": 1.68, "density_g_per_cm3": 21.04, "volume_Å3_per_atom": 14.7, "magnetic_order": "none", "band_gap_with_spin_orbit_eV": 0.0, "states_at_fermi_level_with_spin_orbit_per_eV_per_atom": 0.64, "dimensions_of_bonding": 3, "is_polar": false, "nearest_neighbours_Å": {"Re–Re": 2.74}, "neighbours": {"Re": "12 Re (6 at 2.74 and 6 at 2.76 Å) [anticuboctahedron]"}}, "measured": ["Measured at an unlisted temperature: a = 2.761 Å and c = 4.458 Å (Wyckoff, Crystal Structures, volume 1, 1963; COD 9008512). The relaxed volume is 0.1% smaller.", "The measured bulk modulus is 372 GPa (quoted by Mehl and Papaconstantopoulos, arXiv:mtrl-th/9602003, 1996).", "The measured isotropic shear modulus is 178.8 GPa, at room temperature, from the elastic constants, on a single crystal (assessed by Tromans, International Journal of Research and Reviews in Applied Sciences, 2011).", "The measured isotropic Young's modulus is 461.1 GPa, at room temperature, from the elastic constants, on a single crystal (assessed by Tromans, International Journal of Research and Reviews in Applied Sciences, 2011).", "The measured isotropic Poisson's ratio is 0.29, at room temperature, from the elastic constants, on a single crystal (assessed by Tromans, International Journal of Research and Reviews in Applied Sciences, 2011).", "The measured longitudinal speed of sound is 5.3 km/s, from a linear fit to its rise with density, at room temperature, by inelastic x-ray scattering, on a polycrystal (Ikuta et al., Science Advances, 2023).", "The measured transverse speed of sound is 2.89 km/s (quoted by Marsh, LASL Shock Hugoniot Data, 1980).", "The measured Debye temperature is 415 K (quoted by Shang et al., arXiv:1901.08633, 2019).", "The measured melting point is 3458 K (quoted by Leitner and Pottlacher, International Journal of Thermophysics, 2020).", "The measured heat capacity is 25.5 J/(K·mol of atoms), at 298.15 K, from a thermochemical table (quoted by the CRC Handbook of Chemistry and Physics, 2000).", "The measured standard entropy is 36.9 J/(K·mol of atoms), at 298.15 K, from a thermochemical table (quoted by the CRC Handbook of Chemistry and Physics, 2000).", "The measured resistivity is 19.3 μΩ cm, at 293 K (quoted by Wikipedia).", "The measured electron–phonon coupling is 0.46, by McMillan's formula (quoted by Shang et al., arXiv:1901.08633, 2019).", "The measured superconducting critical temperature is about 1.7 K (quoted by Pappas et al., Applied Physics Letters, 2018).", "The measured quadrupole coupling of its Re atoms is 255.48 MHz, for ¹⁸⁷Re, at 4.2 K, by nuclear acoustic resonance (quoted by Vianden, in a table of electric field gradients in metals).", "The measured elastic constants are C₁₁ = 612.5 GPa, C₁₂ = 270 GPa, C₁₃ = 206 GPa, C₃₃ = 682.7 GPa and C₄₄ = 162.5 GPa, at room temperature, on a single crystal (quoted by Yousefpour and Bhattacharya, arXiv:2612.09144, 2026).", "Measured: Sommerfeld coefficient 2.3 mJ/(K²·mol of atoms) (hex).", "Measured: Sommerfeld coefficient 2.35 mJ/(K²·mol of atoms) (hcp).", "Measured: cohesive energy 775 kJ/mol (atomization enthalpy at 0 K).", "Measured: cohesive energy 774 kJ/mol (sublimation enthalpy at 298 K).", "Measured: cohesive energy 791 kJ/mol (enthalpy of atomization).", "Measured: density 21.02 g/cm³ (given as specific gravity).", "Measured: density 21 g/cm³ (hex).", "Measured: density 21.1 g/cm³ (hcp).", "Measured: volume 14.71 Å³/atom (diffraction)."], "structure": {"cell": {"a": 2.758, "c": 4.462}, "sites": [["Re", "2c", "1/3", "2/3", 0.25]], "relaxed_in": "r²SCAN", "before_relaxation": {"source": "a measured one from the Crystallography Open Database", "space_group": "P6_3/mmc", "cell": {"a": 2.761, "c": 4.458}, "sites": [["Re", "2c", "1/3", "2/3", 0.25]]}}, "notes_on_the_results": {"notes": ["Learned potentials relaxed some other structures of this formula and put them higher, and DFT didn't calculate them, so one may still be lower. Of those with another symmetry than this one, the nearest are in space groups R-3m and Fm-3m, and are estimated to lie about 15 and 70 meV per atom higher.", "No lower state came from starting with parallel spins."]}, "run_times": {"relaxation_and_ground_state": ["r²SCAN single point, 3 runs (2 atoms): from 1 s (2,250 k-points, light settings) to 6 s (2,250 k-points, spin-polarised, light settings) on 4 vCPUs (AMD EPYC), summing to 10 s.", "r²SCAN relaxation, 2 runs (2 atoms, 4 steps): 8 s (3,564 k-points) and 16 s (8,640 k-points) on 4 vCPUs (AMD EPYC).", "r²SCAN single point with band energies (2 atoms, 1,764 k-points, bands at 502 k-points): 10 s on 4 vCPUs (Intel Xeon).", "r²SCAN single point with density of states (2 atoms, 5,733 k-points): 4 s on 4 vCPUs (AMD EPYC).", "r²SCAN+SOC single point with density of states (2 atoms, 5,733 k-points): 13 s on 16 vCPUs (AMD EPYC).", "Together these used 6.7 vCPU-minutes."]}}